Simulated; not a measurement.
{"formula": "BaCaSi2", "space_group": "Pmc2_1", "property": "relaxed structure and formation energy", "method": {"name": "r²SCAN", "program": "dft", "known_error": "On alloys and other crystals with few anions or none in our tests, it missed measured formation enthalpies by 0.05 eV per atom and volumes by 1.5% on average. Its competing phases and elements may have used any of our builds. Put on one zero, their energies agreed within 0.13 meV per atom in nine of ten, but about one magnetic run in fifty ended in another state."}, "notes": ["A learned potential took the relaxation's first steps, and DFT finished it. No distortion of lower symmetry was looked for, except any that an order of spins or orbitals brings, so the crystal may be unstable against one.", "The hull is built from a list of measured and predicted phases of these elements, in the same method. Most of those were relaxed by a learned potential and then loosely by DFT, which in a few left the potential's cell as it was.", "The states at the Fermi level are averaged over about 0.1 eV.", "A label such as Si1 counts that element's sites, in the structure's order.", "The formation energy is relative to bcc Ba, fcc Ca and diamond Si."], "values": {"formation_energy_eV_per_atom": -0.502, "energy_above_hull_meV_per_atom": 68, "cohesive_energy_eV_per_atom": 3.87, "band_gap_eV": 0.0, "states_at_fermi_level_per_eV_per_atom": 0.36, "unenhanced_sommerfeld_coefficient_mJ_per_K2_per_mol_of_atoms": 0.86, "density_g_per_cm3": 3.46, "volume_Å3_per_atom": 28.06, "magnetic_order": "none", "dimensions_of_bonding": 3, "is_polar": true, "nearest_neighbours_Å": {"Si–Si": 2.45, "Ca–Si": 3.19, "Ba–Si": 3.32}, "neighbours": {"Ba": "7 Si (5 at 3.32, 1 at 3.49 and 1 at 3.51 Å), 6 Ca (2 at 3.90, 2 at 3.92 and 2 at 4.13 Å) and 2 Ba at 4.02 Å", "Ca": "7 Si (5 at 3.19, 1 at 3.22 and 1 at 3.76 Å), 6 Ba (2 at 3.90, 2 at 3.92 and 2 at 4.13 Å) and 2 Ca at 4.02 Å", "Si1": "2 Si at 2.45 Å (110° apart), 4 Ca at 3.19 Å and 3 Ba (1 at 3.32, 1 at 3.49 and 1 at 3.51 Å)", "Si2": "2 Si at 2.45 Å (110° apart), 3 Ca (1 at 3.19, 1 at 3.22 and 1 at 3.76 Å) and 4 Ba at 3.32 Å"}, "lowest_mixture_of_other_formulas": [{"formula": "BaSi", "space_group": "Cmcm", "share_of_atoms": 0.5, "formation_energy_eV_per_atom": -0.531, "structure_is_from": "the Materials Project"}, {"formula": "CaSi", "space_group": "Cmcm", "share_of_atoms": 0.5, "formation_energy_eV_per_atom": -0.609, "structure_is_from": "the Materials Project"}], "energy_above_that_mixture_meV_per_atom": 68}, "structure": {"cell": {"a": 4.024, "b": 6.29, "c": 8.868}, "sites": [["Ba", "2a", 0, 0.129, 0], ["Ca", "2b", 0.5, 0.3735, 0.3686], ["Si", "2a", 0, 0.3857, 0.6481], ["Si", "2b", 0.5, 0.1765, 0.7037]], "relaxed_in": "r²SCAN", "before_relaxation": {"source": "a calculated one from the Alexandria database", "space_group": "Pmc2_1", "cell": {"a": 4.024, "b": 6.323, "c": 8.869}, "sites": [["Ba", "2a", 0, 0.129, 0], ["Ca", "2b", 0.5, 0.3725, 0.3671], ["Si", "2a", 0, 0.3864, 0.6468], ["Si", "2b", 0.5, 0.1759, 0.7036]]}}, "notes_on_the_results": {"notes": ["Another structure of this formula, one from OQMD in space group Amm2, lies 24 meV per atom below the crystal. That structure has a formation energy of −0.526 eV per atom and 28.3 Å³ per atom, and is listed with 4 atoms in its primitive cell. On its own mesh of k-points, that structure's gap is zero in r²SCAN.", "No moments survive from a start with parallel spins."]}, "run_times": {"relaxation_and_ground_state": ["The learned potential PET-MAD, first guess at the structure, which DFT may not use (8 atoms): 12 s on 4 vCPUs (AMD EPYC).", "r²SCAN single point, 4 runs (8 atoms): from 9 s (144 k-points, light settings) to 21 s (420 k-points) on 4 vCPUs (AMD EPYC), summing to 58 s.", "r²SCAN relaxation (8 atoms, 168 k-points, 6 steps): 9 s on 16 vCPUs (AMD EPYC).", "r²SCAN single point with band energies (8 atoms, 210 k-points, bands at 195 k-points): 10 s on 16 vCPUs (AMD EPYC).", "Together these used 9.7 vCPU-minutes."]}}